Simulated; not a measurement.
{"formula": "Li2SbSe3", "space_group": "C2/m", "property": "orbital make-up of the electronic states", "method": {"name": "r²SCAN, with Löwdin's projections of the states", "program": "our DFT code", "known_error": "In our tests on 61 crystals, our DFT code and VASP agreed within 0.05 eV on a centre and 1 point on a share nine times in ten, but another choice of orbitals often changes a share by 10 to 60% of itself, and typically moves a centre by 0.1 eV, or by 0.3 for an early metal's d and 0.7 for a metal's p."}, "notes": ["Our DFT code projects the states on free atoms' orbitals, made orthogonal by Löwdin's method, and our own script averages over energy, so counts and shares are approximate.", "A shell's centre is the mean energy of the middle 80% of its filled states, over all its element's atoms, and its marks are the means around their 10% and 90% points. Its count includes its share of the bonds, so a formally empty shell has one too.", "Energies are from the Fermi level, and states are counted down to −17 eV. A shell may have gaps between its marks, so its centre is a mean and needn't be a level. Weight in a distant band can pull a mark far out, and the centre too.", "Densities of states are of both spins, and are converged to about 5%, except beside narrow peaks and in dips. Those at the Fermi level are averaged over about 0.1 eV, so beside a steep edge they take in its tail.", "The rest of the states lies in shells that aren't named, such as most elements' outer s, or in no orbital, as between the atoms. Most metals' empty p shells aren't projected on, so their neighbours' counts and shares take in part of that weight.", "These states are calculated without spin–orbit coupling, which would split Sb 5p and Se 4p."], "values": {"filled_shells": {"Sb 5s": {"electrons_per_atom": 1.7, "centre_eV": -9.04, "lower_mark_eV": -13.8, "upper_mark_eV": -2.1}, "Sb 5p": {"electrons_per_atom": 2.5, "centre_eV": null, "lower_mark_eV": null, "upper_mark_eV": -2.6}, "Se 4p": {"electrons_per_atom": 4.8, "centre_eV": -2.4, "lower_mark_eV": -5.0, "upper_mark_eV": -0.9}}, "states_at_the_fermi_level_per_eV_per_atom": 0.28, "mean_states_per_eV_per_atom_in_ranges_from_the_fermi_level": {"−1.5 to 0 eV": 0.51, "−0.3 to 0 eV": 0.33, "0 to 0.3 eV": 0.3, "0 to 1.5 eV": 0.11}, "shares_at_the_fermi_level_percent": {"Se 4p": 73, "Sb 5s": 20, "Sb 5p": 2, "the rest": 5}, "states_at_the_fermi_level_per_eV_per_atom_of_its_element": {"Sb 5s": 0.34, "Sb 5p": 0.031, "Se 4p": 0.42}}, "structure": {"cell": {"a": 6.754, "b": 11.72, "c": 6.865, "beta": 109.16}, "sites": [["Li", "2a", 0, 0, 0], ["Li", "2d", 0, 0.5, 0.5], ["Li", "4g", 0, 0.3137, 0], ["Sb", "4h", 0, 0.1651, 0.5], ["Se", "4i", 0.2446, 0, 0.7578], ["Se", "8j", 0.2482, 0.3326, 0.7461]], "relaxed_in": "r²SCAN", "starting_structure": "a calculated one from the Alexandria database"}, "ground_state": {"method": "r²SCAN", "program": "our DFT code", "energy_above_hull_meV_per_atom": 33, "magnetic_order": "none"}, "notes_on_the_results": {"notes": ["Part of Sb 5p lies far down, among the s bands, which pull its lower mark down to −12.9 eV, and can pull its centre too, which comes out at −5.02 eV, so neither is given as a value.", "Within 1.5 eV of the Fermi level the density of states, per eV and atom and averaged over about 0.1 eV, is highest (0.92) at the lower end of that range. Within 1.5 eV of the Fermi level it is lowest (0.000) at the upper end of that range."]}, "run_times": {"this_property": ["Our DFT code, r²SCAN single point with density of states (12 atoms, 294 k-points, 1,440-point k-mesh for the density of states): 96 s on 16 vCPUs (Intel Xeon)."]}}